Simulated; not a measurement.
{"material": "amorphous In₄₉Mg₂₈Sn₁₇Al₆ oxide", "family": "amorphous oxide semiconductors", "design": {"base": "In", "second": "Sn", "second_percent": 17, "third": "Al", "third_percent": 6, "fourth": "Mg", "fourth_percent": 28}, "nominal_atomic_percent": {"Al": 2.45, "In": 20.04, "Mg": 11.45, "O": 59.1, "Sn": 6.95}, "method": "One cell of this glass, which learned potentials quenched from the melt and DFT then relaxed. One cell's values scatter about the glass's. Springs kept the hot anions from pairing. So fast a quench leaves more disorder than a real glass has, and the composition may really crystallise or unmix. VASP then calculated the cells in r²SCAN+rVV10 at one k-point, without spin. A cell counts as relaxed if no force is over 0.15 eV/Å. A learned potential proposes how the ions follow a strain or a field, and directions in which it slides are pinned. That can leave one cell's modulus a fifth too high. The moduli are Voigt's averages, an upper bound. Neighbours are counted within 1.32 times the cation's usual distance to its three nearest anions, and their means are over the cations. The mean bond length averages each kind of bond's median. The formation energy is from the elements' crystals and molecules, whose runs had their own cutoff and k-meshes, with no correction. The electrons' responses are plain r²SCAN's. The spectrum is of independent electrons on a finer mesh, with the empty bands raised by HSE06's shift. Tauc's line is fitted where α is 30,000 to 200,000 per cm, and no gap is given where it ends well below the cells' lowest transitions. The index is at 633 nm, from ε∞ in a finite field, with that spectrum's dispersion.", "check_against_measurements": {"summary": "Against measurements on dense films and bulk glasses of oxides and oxynitrides, this method's mean error, and its root-mean-square error in a change, were: density 1% low and 5% (45 cases); Young's modulus 18% low and 21% (29 cases); index 1% high and 3% (34 cases); dielectric constant κ 3% low and 37% (76 cases); Tauc gap 13% low and 23% (31 cases, and 1 with no value). Over amorphous materials of all sorts, they were 1% high and 2% for 50 bond lengths, and 1% high and 13% for 53 coordination numbers. No formation energy or thermal conductivity was compared.", "properties": {"density": {"bar": "met", "least_change_taken_as_resolved": "12%"}, "Young's modulus": {"bar": "missed, with an error in a change of 21% (23% among films), against a bar of 11% and 64% for predicting no change", "least_change_taken_as_resolved": "26%"}, "refractive index": {"bar": "missed, with an error in a change of 4.1% among films, against a bar of 3.5% and 19% for predicting no change", "least_change_taken_as_resolved": "7%"}, "dielectric constant κ": {"bar": "missed, with an error in a change of 37% (45% among films), against a bar of 15% and 90% for predicting no change", "least_change_taken_as_resolved": "57%"}, "mean bond length": {"bar": "missed, with an error in a change of 2.7% among films, against a bar of 2% and 22% for predicting no change", "least_change_taken_as_resolved": "4%"}, "mean coordination number": {"bar": "missed, with an error in a change of 13% (15% among films), against a bar of 10% and 69% for predicting no change", "least_change_taken_as_resolved": "17%"}}}, "atoms_in_the_cell": {"Al": 2, "In": 20, "Mg": 11, "O": 58, "Sn": 7}, "density_g_per_cm3": 5.872, "youngs_modulus_gpa": 123.514, "mean_coordination": 5.375, "mean_bond_length_angstrom": 2.106, "formation_energy_ev_per_atom": -2.106, "static_dielectric_constant": 12.771, "refractive_index": 1.992, "bulk_modulus_gpa": 111.441, "shear_modulus_gpa": 46.954, "electronic_dielectric_constant": 3.786, "hse06_gap_between_levels_at_gamma_ev": 2.62, "failures": [], "structure_from_the_learned_potential": {"cubic_cell_side_angstrom": 10.745, "positions_angstrom": {"Al": [[3.17, 9.729, 3.033], [10.477, 5.51, 9.685]], "In": [[4.294, 1.787, 1.601], [6.449, 3.651, 10.323], [5.834, 9.785, 4.245], [2.445, 7.294, 8.271], [5.824, 7.454, 10.166], [3.672, 2.359, 8.561], [9.14, 8.503, 9.545], [9.47, 2.061, 9.649], [8.72, 7.795, 4.776], [0.76, 10.196, 1.547], [3.682, 6.713, 2.508], [3.26, 9.666, 10.552], [6.687, 3.964, 4.063], [9.466, 4.044, 1.888], [1.526, 2.208, 0.259], [2.983, 4.107, 5.658], [1.873, 4.102, 2.726], [3.675, 7.225, 5.588], [0.778, 9.151, 5.223], [9.95, 3.618, 4.994]], "Mg": [[3.783, 10.442, 7.087], [1.786, 1.262, 5.2], [5.132, 5.378, 8.225], [2.877, 4.991, 10.365], [0.316, 6.905, 1.853], [7.34, 1.591, 1.769], [8.711, 10.582, 7.166], [0.624, 6.125, 5.093], [6.222, 8.344, 7.227], [0.819, 3.324, 7.747], [4.659, 1.793, 4.409]], "O": [[8.029, 5.149, 2.979], [7.37, 10.655, 3.059], [7.914, 1.391, 8.473], [1.635, 7.486, 6.267], [5.786, 1.663, 0.097], [5.409, 1.193, 7.975], [5.254, 7.633, 1.496], [1.376, 5.854, 9.27], [6.878, 4.013, 8.248], [0.018, 4.862, 3.515], [2.868, 2.671, 4.052], [7.688, 0.932, 5.806], [6.775, 8.36, 5.388], [9.366, 6.598, 8.851], [7.961, 0.142, 0.279], [6.589, 5.556, 0.306], [10.604, 1.657, 4.987], [2.952, 0.423, 8.917], [0.399, 2.791, 1.827], [5.483, 3.151, 5.63], [8.285, 2.928, 0.458], [9.47, 9.753, 5.357], [8.497, 2.56, 3.408], [9.816, 4.1, 8.73], [10.671, 1.566, 7.96], [4.232, 8.489, 7.202], [1.721, 8.927, 9.38], [1.772, 10.44, 6.561], [3.149, 3.425, 1.128], [4.039, 6.612, 9.539], [8.119, 3.849, 6.024], [9.792, 10.656, 2.538], [7.92, 7.922, 2.856], [2.649, 5.737, 4.24], [5.81, 2.473, 2.85], [10.168, 5.572, 0.657], [1.913, 3.303, 9.373], [2.609, 2.402, 6.784], [3.972, 8.396, 3.92], [0.026, 7.661, 3.863], [3.839, 5.574, 6.828], [4.597, 0.183, 5.424], [7.654, 8.122, 0.208], [5.423, 5.646, 3.408], [0.824, 4.401, 6.119], [2.603, 0.576, 1.013], [4.533, 0.038, 2.766], [9.313, 6.243, 5.992], [1.727, 10.406, 3.76], [10.086, 9.578, 8.125], [5.198, 9.521, 10.003], [10.201, 8.622, 0.841], [7.377, 9.504, 8.318], [2.113, 5.887, 1.481], [0.216, 0.601, 10.424], [4.539, 3.973, 9.47], [2.481, 8.801, 1.65], [6.672, 6.617, 8.026]], "Sn": [[0.979, 10.655, 8.461], [6.84, 2.372, 6.946], [8.406, 9.429, 1.62], [6.776, 6.434, 2.106], [8.333, 5.402, 7.571], [8.997, 0.721, 4.226], [6.535, 0.203, 9.515]]}}, "structure_relaxed_by_dft": {"cubic_cell_side_angstrom": 10.737, "positions_angstrom": {"Al": [[3.167, 9.74, 3.035], [10.478, 5.507, 9.668]], "In": [[4.294, 1.793, 1.604], [6.441, 3.646, 10.319], [5.84, 9.769, 4.25], [2.458, 7.291, 8.26], [5.823, 7.448, 10.157], [3.667, 2.358, 8.555], [9.127, 8.5, 9.531], [9.461, 2.057, 9.643], [8.712, 7.778, 4.768], [0.755, 10.181, 1.546], [3.667, 6.735, 2.5], [3.265, 9.649, 10.547], [6.671, 3.978, 4.067], [9.454, 4.039, 1.889], [1.536, 2.198, 0.26], [3.009, 4.099, 5.646], [1.874, 4.105, 2.727], [3.684, 7.223, 5.576], [0.774, 9.148, 5.225], [9.934, 3.627, 4.992]], "Mg": [[3.782, 10.428, 7.09], [1.773, 1.266, 5.195], [5.127, 5.37, 8.226], [2.873, 4.992, 10.359], [0.309, 6.9, 1.843], [7.338, 1.592, 1.765], [8.703, 10.566, 7.147], [0.633, 6.122, 5.085], [6.223, 8.327, 7.226], [0.821, 3.313, 7.728], [4.661, 1.775, 4.398]], "O": [[8.023, 5.156, 2.977], [7.356, 10.644, 3.046], [7.911, 1.388, 8.458], [1.645, 7.483, 6.254], [5.783, 1.656, 0.101], [5.403, 1.202, 7.979], [5.248, 7.646, 1.495], [1.383, 5.852, 9.255], [6.876, 4.005, 8.248], [0.017, 4.862, 3.508], [2.868, 2.656, 4.039], [7.664, 0.925, 5.793], [6.76, 8.319, 5.386], [9.362, 6.597, 8.843], [7.962, 0.14, 0.269], [6.568, 5.546, 0.32], [10.586, 1.66, 5.0], [2.954, 0.421, 8.919], [0.399, 2.796, 1.811], [5.452, 3.153, 5.627], [8.277, 2.929, 0.45], [9.451, 9.745, 5.352], [8.491, 2.56, 3.393], [9.805, 4.1, 8.709], [10.668, 1.563, 7.965], [4.233, 8.474, 7.206], [1.722, 8.913, 9.378], [1.776, 10.437, 6.559], [3.148, 3.427, 1.127], [4.038, 6.605, 9.54], [8.092, 3.848, 6.011], [9.785, 10.643, 2.541], [7.897, 7.924, 2.859], [2.657, 5.731, 4.232], [5.816, 2.489, 2.842], [10.158, 5.558, 0.646], [1.901, 3.302, 9.366], [2.601, 2.401, 6.777], [3.974, 8.408, 3.921], [0.025, 7.655, 3.86], [3.843, 5.575, 6.824], [4.619, 0.179, 5.441], [7.649, 8.111, 0.21], [5.411, 5.659, 3.418], [0.835, 4.396, 6.105], [2.607, 0.565, 1.019], [4.53, 0.066, 2.788], [9.301, 6.224, 5.985], [1.719, 10.405, 3.762], [10.085, 9.561, 8.103], [5.2, 9.51, 9.981], [10.193, 8.604, 0.843], [7.376, 9.493, 8.31], [2.108, 5.884, 1.473], [0.217, 0.594, 10.423], [4.533, 3.97, 9.468], [2.489, 8.789, 1.662], [6.67, 6.607, 8.035]], "Sn": [[0.98, 10.642, 8.459], [6.825, 2.368, 6.936], [8.399, 9.421, 1.618], [6.762, 6.437, 2.108], [8.333, 5.392, 7.573], [8.987, 0.724, 4.219], [6.531, 0.205, 9.504]]}}, "run_times": ["melt and quench on the learned potential PET-MAD-S 1.6 (with VASP's single points, to correct its pressure), 6 runs (98 to 105 atoms): 3,525 to 5,143 s each on 16 vCPUs (AMD EPYC, Intel Xeon).", "r²SCAN+rVV10 relaxation in VASP, 6 runs (98 to 105 atoms): 498 to 1,169 s each on 16 vCPUs (AMD EPYC, Intel Xeon).", "r²SCAN response to a field in VASP, 4 runs (98 to 100 atoms): 2,292 to 3,267 s each on 16 vCPUs (AMD EPYC).", "r²SCAN+rVV10 force constants in VASP, 4 runs (98 to 100 atoms): 729 to 1,234 s each on 16 vCPUs (AMD EPYC, Intel Xeon).", "r²SCAN+rVV10 elastic constants in VASP, 6 runs (98 to 105 atoms): 1,393 to 2,005 s each on 16 vCPUs (AMD EPYC, Intel Xeon).", "HSE06 levels in VASP, 4 runs (98 to 100 atoms): 250 to 376 s each on 16 vCPUs (AMD EPYC, Intel Xeon).", "r²SCAN optical spectrum in VASP, 4 runs (98 to 100 atoms): 1,402 to 2,390 s each on 16 vCPUs (AMD EPYC, Intel Xeon)."]}